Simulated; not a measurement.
{"formula": "C8H24F6N2Tc", "space_group": "R-3", "property": "effective masses", "method": {"name": "r²SCAN+rVV10 without spin–orbit coupling or phonons, as the bare bands' conductivity masses, averaged over each edge's carriers at 300 K", "program": "The DFT code and BoltzTraP2 26.3.1"}, "notes": ["A carrier's mass is the harmonic mean over directions.", "The distance to the next band is the least at one k-point, among the states within 0.1 eV of the edge.", "A density-of-states mass is that of one band with both spins which would hold as many carriers.", "The moments are held in their order, which a real crystal may have lost at 300 K. Another order, even of nearly the same energy, can halve or double a heavy mass.", "Values are capped at 50 mₑ. A heavier mass is only rough, and the interpolation's noise can make it far too light.", "Coordinates of k are in the reciprocal axes of the conventional cell.", "The remaining notes are on the crystal's structure and ground state.", "Without a U, the gap in r²SCAN+rVV10 of a compound with moments on an open d shell can be several times too narrow.", "r²SCAN+rVV10 can choose the wrong magnetic order, or give one to a crystal that really has none."], "caution": "Some of these results are doubtful; see the notes after them.", "values": {"electron_mass_mₑ": "over 50", "electron_masses_by_direction_mₑ": {"in the ab plane": "over 50", "along c": "over 50"}, "electron_density_of_states_mass_mₑ": 34, "effective_density_of_conduction_states_at_300_K_per_cm3": 5e+21, "conduction_bottom_at": "zone-boundary point k = (0.5, 0, 0.5)", "distance_to_the_next_conduction_band_of_its_spin_eV": 0.0, "distance_to_the_conduction_bottom_of_the_other_spin_eV": 1.34, "hole_mass_mₑ": "over 50", "hole_masses_by_direction_mₑ": {"in the ab plane": "over 50", "along c": "over 50"}, "hole_density_of_states_mass_mₑ": 32, "effective_density_of_valence_states_at_300_K_per_cm3": 4.5e+21, "valence_top_at": "zone-boundary point k = (0.5, 0, 0.5)", "distance_to_the_next_valence_band_of_its_spin_eV": 0.0, "distance_to_the_valence_top_of_the_other_spin_eV": 2.74}, "structure": {"cell": {"a": 7.745, "c": 20.148}, "sites": [["N", "6c", 0, 0, 0.244], ["H", "18f", 0.0553, 0.2949, 0.7618], ["H", "18f", 0.0491, 0.8978, 0.6649], ["H", "18f", 0.026, 0.4643, 0.9047], ["H", "18f", 0.0531, 0.8535, 0.1653], ["Tc", "3a", 0, 0, 0], ["C", "6c", 0, 0, 0.3182], ["C", "18f", 0.0541, 0.8512, 0.2193], ["F", "18f", 0.0575, 0.8301, 0.0557]], "relaxed_in": "r²SCAN+rVV10", "starting_structure": "a measured one from the Crystallography Open Database"}, "ground_state": {"method": "r²SCAN+rVV10", "program": "dft", "energy_above_hull_meV_per_atom": 89, "magnetic_order": "ferromagnetic", "kind_of_order_is_decided_in_this_method": false}, "notes_on_the_results": {"notes": ["Electrons, whose edge lies at the zone-boundary point k = (0.5, 0, 0.5): 500 mₑ in the ab plane and 700 along c, with a harmonic mean of 550. Their density-of-states mass, that of one band with both spins which would hold as many carriers as all their valleys do, is 34.3 mₑ. At the edge's own wavevector, the next band of its spin lies 0.02 eV higher. Among the states within 0.1 eV of the edge, that vertical distance falls to zero. The other spin's edge lies about 1.34 eV higher.", "Holes, whose edge lies at the zone-boundary point k = (0.5, 0, 0.5): 200 mₑ in the ab plane and 220 along c, with a harmonic mean of 200. Their density-of-states mass, that of one band with both spins which would hold as many carriers as all their valleys do, is 31.7 mₑ. At the edge's own wavevector, the next band of its spin lies 0.01 eV lower. Among the states within 0.1 eV of the edge, that vertical distance falls to zero. The other spin's edge lies about 2.74 eV lower.", "The interpolation failed our checks on a uniform k-mesh of 162 points, so these masses are from one of 432, with any finer points near the band edges.", "The remaining notes are on the crystal's structure and ground state.", "Its volume ends 6% smaller than in the measured structure from which it began. The calculation leaves out thermal and zero-point expansion.", "The magnetic order is undecided, since the lowest states are too close to rank with confidence. The spins lie 7.7 Å or more apart and hardly couple, so they would be paramagnetic at all but the lowest temperatures."], "on_the_method": {"known_error": "We have no test on magnets or on crystals of molecules or on bands as narrow as its electrons' and holes', whose masses depend strongly on the functional, and whose real carriers often hop as small polarons."}}, "run_times": {"this_property": ["r²SCAN+rVV10 single point with band energies, 8 runs (41 atoms, 128 k-points, spin-polarised): from 14 s (bands at 30 k-points) to 61 s (bands at 320 k-points) on 16 vCPUs, summing to 4.2 min.", "BoltzTraP2, band interpolation and Boltzmann transport, 2 runs (41 atoms, 6 bands): 4 s (30 irreducible k-points) and 4 s (92 irreducible k-points) on 4 vCPUs (AMD EPYC).", "Together these used 69 vCPU-minutes."]}}